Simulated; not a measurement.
{"title": "CF₄ breaking the last Si–O back bond of (*O)SiF₃, on amorphous SiO₂ with 4.1 OH per nm² (after 2 HF), at site 1", "sort": "cleavage of the last back bond", "process": "chemical etching, by neutral molecules or atoms in a vacuum, with no ions, light or solvent", "equation": "(*O)SiF₃ + CF₄(g) → *OCF₃ + SiF₄(g)", "notation": "A star marks an atom that is bound to the rest of the solid, a dot a dangling bond, and (g) one molecule or atom in the gas.", "surface": "amorphous SiO₂ with 4.1 OH per nm². On the reacting Si atom, F took the place of OH. The surface had already been through (*O)₃SiF + HF(g) → (*O)₂SiF₂ + *OH. Then came (*O)₂SiF₂ + HF(g) → (*O)SiF₃ + *OH. Each earlier step gave the lowest such product that a search found, whatever its barrier. The values are those of this slab's site 1 alone, and a glass's other sites can differ widely, even with the same formula.", "molecules": ["CF₄, carbon tetrafluoride"], "series": [{"series": "A molecule breaks one of a surface atom's bonds (the proton's relay: none; the surface: amorphous SiO₂ with 4.1 OH per nm²; the site: 1; the bond: to *O (a back bond); the atom's end groups: F₃; the atom's bonds to the solid: 1; the earlier steps: 2 × HF)", "what_changes": "the etchant", "here": "CF₄"}, {"series": "A molecule breaks one of a surface atom's bonds (the etchant: CF₄; the proton's relay: none; the atom's end groups: F₃; the atom's bonds to the solid: 1; the earlier steps: 2 × HF; the kind of bond: one to the solid)", "what_changes": "the surface and its site", "here": "amorphous SiO₂ with 4.1 OH per nm²; site 1; (*O)SiF₃; bond to *O (a back bond)"}, {"series": "A molecule breaks one of a surface atom's bonds (the etchant: CF₄; the proton's relay: none; the surface: amorphous SiO₂ with 4.1 OH per nm²; the site: 1; the atom's end groups at first: F; the kind of bond: one to the solid; the earlier steps' gas: HF)", "what_changes": "the number of earlier steps on that atom", "here": "2, (*O)SiF₃, bond to *O (a back bond)"}], "method": {"slab": "The slab was cut from a glass that the learned potential PET-MAD-S 1.6 quenched from the melt, and that r²SCAN+rVV10 relaxed to zero stress. Its lower part is held, and the cut bonds there are capped with H or OH. That potential chose which silanols to condense, and annealed the top, and r²SCAN+rVV10 then chose among several forms. For this record DFT relaxed all but the 34 held atoms of the slab's 104 (Si₂₉H₁₃O₅₉F₃), in a periodic cell of 12.05 by 12.04 Å at 91° (1.45 nm²) that is 27.5 Å high. The cell's sides and the held atoms' places were set beforehand, with our DFT code, another plane-wave PAW code.", "dft": "Plane-wave PAW DFT in VASP 6.6.1, with a cutoff of 500 eV, the Γ point alone, Gaussian smearing of 0.01 eV and a dipole correction. Each gas is one molecule in a box, at the same cutoff. The PAW datasets are VASP's C_GW_new, F_GW_new, H_GW, O_GW_new and Si, whose projectors are applied in real space on slabs. Structures were converged on r²SCAN+rVV10's own forces, to 0.03 eV/Å unless a doubt says otherwise, by our optimiser, in which a learned potential only chooses the next point. Each energy is then a single point from a fresh start, with its total moment held at a whole number. Where a closed shell on a slab had orbitals that polarise easily, or a narrow gap, a start with opposed moments was tried too, and a triplet if that won, if the gap was narrow or, in r²SCAN+rVV10, if one atom had filled and empty levels close together. A molecule with a small gap was tried at other total moments. Other methods began from r²SCAN+rVV10's moments, and on a slab kept an open shell's total. The lowest state is given, and that search can miss a lower one. The values in HSE06-D3(BJ), rev-vdW-DF2 and RPBE are such single points on r²SCAN+rVV10's structures, and not those methods' own minima or saddles. RPBE has no dispersion term, so can put a state that dispersion binds, as it does a large adsorbed molecule, far too high. Short launches in RPBE start each run, seed its spins, and print the charges of r²SCAN+rVV10's orbitals, which they then hold still. Their energies and forces, of which VASP can warn, aren't used. HSE06's exact exchange is on VASP's coarser grid (PRECFOCK = Fast), which by an estimate puts about 1% of such cases off by 0.02 to 0.05 eV, or over 10% of a small value.", "search": "Paths were searched with the potential PET-MAD (PET-MAD-S 1.6, learned from r²SCAN without spin), with D3(BJ) added. From 1 choice of reacting atoms it relaxed 170 poses with the bonds half made, tried to climb from 21 of them to saddles, and drove the bonds from 16 other starts, and found 16 paths, repeats included. 2 of the lowest paths were then tried in DFT. The record gives one that runs downhill from the gas if there is one, and otherwise the lowest, preferring those without side reactions. Each saddle has a negative curvature in DFT, and was followed down on both sides. A lower path, or another reaction altogether, may exist. Any barrier between the gas and the path's start wasn't searched for in DFT. Beside those counts, a second search from 36 new starts, with another learned potential, offered DFT two further paths. The lowest product was also sought by a second search, from new starts.", "clusters": "A value “on a cluster” is the slab's in HSE06-D3(BJ), plus the named method's less HSE06-D3(BJ)'s on CH3F7OSi2, which is cut from each structure around the reacting atoms, with H on its 3 cut bonds. A gas is its own cluster. Those runs are PySCF's, all-electron and scalar-relativistic (X2C), with density fitting and no counterpoise correction. The functionals are in x2c-TZVPPall with added diffuse functions, and the VV10 and rVV10 terms are evaluated on densities that were converged without them. CCSD(T) is on restricted Hartree–Fock orbitals in x2c-TZVPPall, with a frozen core, and without the empty natural orbitals that MP2 and HSE06 hardly fill. MP2 adds those orbitals and the step to x2c-QZVPPall with diffuse functions, without extrapolating. Whatever the cluster leaves out, such as most of a molecule's binding by dispersion, stays the hybrid's. As a test of the cut, the change from r²SCAN+rVV10 to HSE06-D3(BJ) in the barrier differs by 0.07 eV between cluster and slab, or 3% of that value. In six steps of deposition, ωB97M-V's values on a cluster lay a mean 0.07 eV (6%) from its values on the whole slab in our DFT code, mostly binding more, and 0.19 eV (25%) for one adsorption.", "zero_point_terms": "They are harmonic, from the vibrations of 11 atoms at and around the reacting bonds, with all the others held. DFT's are from central differences of 0.03 Å, which soften the turning of an X–H, so that a free H₂'s or HF's reads up to about 200i cm⁻¹. "}, "known_errors": ["Where 17 saddles from the same search were set against experiments, mostly for small molecules on silicon and metals, r²SCAN+rVV10's energy from the gas was off by 0.38 eV on average (70% of their mean size), and too low in 16. Against seven measured activation energies of eliminations from silanes, halodisilanes and germanes in the gas, r²SCAN+rVV10 with zero-point terms was off by 0.18 eV on average (8%), and missed our mark on the changes between like reactions (0.28 eV off, or about 100% of their mean size). On those molecules ωB97M-V (7%) and CCSD(T) (5%) met our marks. The highest step of one atom's removal didn't predict the measured activation energies of eight whole etches of Si and SiO₂, and missed our mark. Three of those, all by halogens or their atoms, had a stage for which no path to a stable product was found, and the other five were off by 0.8 eV on average (about 80%). These checks, and any counts of repeated searches, are from calculations in our DFT code, another code. The quickest 26 of 28 steps that were searched afresh in both codes had the same sort of outcome, though in one a search found only a part of the path. Their r²SCAN+rVV10 barriers and other energies differed by a mean 0.018 eV (under 2%), and by at most 0.05 eV but for two reaction energies (0.13 and 0.28 eV), whose searches probably found different products. The other 2 weren't compared.", "In a random 44 steps with a whole barrier, a harder search from another seed moved that by a mean 0.04 eV (3%), and lowered no highest saddle by over 0.05 eV, but in two it found only a barrier 0.3 or 0.5 eV (5 or 48%) higher. Of eight with a partial or stray path, it lowered one by 1.05 eV (75% of those barriers' mean). Of 11 with no barrier, it gave a saddle in one. ", "Energies are electronic ones, extrapolated to no smearing, with no zero-point, thermal or entropy terms and no spin–orbit coupling. They hold for this slab and coverage, and the slab's size wasn't varied for this case.", "A surface that earlier steps prepared may not be in its lowest form. "], "doubts": ["This is one patch of 1.5 nm² of one glass, whose sites differ from each other and from other patches'. It has strained small rings, and hollows about 5 Å deep."], "reacting_bonds": {"mechanism_searched": "The reacting Si atom gains F, and the O atom from which it parts gains CF₃.", "site_and_mechanism": "directly", "bonds_to_form": ["Si74–F106", "O78–C105"], "bonds_to_break": ["F106–C105", "Si74–O78"]}, "outcome": "One saddle was found on the path.", "values": [{"quantity": "barrier", "definition": "The energy of the saddle less that of the adsorbed complex. The path itself starts 0.21 eV above the latter, and no barrier between those two was calculated.", "eV": {"r²SCAN+rVV10": 2.78, "CCSD(T) on a cluster": 3.05, "HSE06-D3(BJ)": 2.99, "rev-vdW-DF2": 2.67, "RPBE": 2.88, "ωB97M-V on a cluster": 2.88}, "agreement": "The slab's 3 methods with dispersion span 0.32 eV, or 12% of r²SCAN+rVV10's value.", "zero_point_term_to_add_eV": {"r²SCAN+rVV10": -0.02}}, {"quantity": "saddle's energy from the gas", "definition": "The energy of the saddle less that of the reactants apart. It's negative where the saddle lies below the gas's level.", "eV": {"r²SCAN+rVV10": 2.47, "CCSD(T) on a cluster": 2.87, "HSE06-D3(BJ)": 2.82, "rev-vdW-DF2": 2.46, "RPBE": 3.15, "ωB97M-V on a cluster": 2.68}, "agreement": "The slab's 3 methods with dispersion agree on the sign, and span 0.36 eV, or 15% of r²SCAN+rVV10's value. RPBE, without dispersion, has the same sign as r²SCAN+rVV10.", "zero_point_term_to_add_eV": {"r²SCAN+rVV10": 0.0}}, {"quantity": "reverse barrier", "definition": "The energy of the saddle less that of the path's end.", "eV": {"r²SCAN+rVV10": 2.69, "CCSD(T) on a cluster": 2.98, "HSE06-D3(BJ)": 2.86, "rev-vdW-DF2": 2.59, "RPBE": 2.89, "ωB97M-V on a cluster": 2.79}, "agreement": "The slab's 3 methods with dispersion span 0.27 eV, or 10% of r²SCAN+rVV10's value.", "zero_point_term_to_add_eV": {"r²SCAN+rVV10": -0.01}}, {"quantity": "largest rise", "definition": "Each method's own largest rise from one state to a later one, between the reactants and the products, among the states that it calculated. In r²SCAN+rVV10 it's from the adsorbed complex to the saddle.", "eV": {"r²SCAN+rVV10": 2.78, "CCSD(T) on a cluster": 3.05, "HSE06-D3(BJ)": 2.99, "rev-vdW-DF2": 2.67, "RPBE": 3.15, "ωB97M-V on a cluster": 2.88}, "agreement": "The slab's 3 methods with dispersion span 0.32 eV, or 12% of r²SCAN+rVV10's value.", "zero_point_term_to_add_eV": {"r²SCAN+rVV10": -0.02}}, {"quantity": "adsorption energy", "definition": "The energy of the adsorbed complex less that of the reactants apart. It's negative where the gas binds, before it reacts. Only places near the reacting sites were searched.", "eV": {"r²SCAN+rVV10": -0.31, "CCSD(T) on a cluster": -0.19, "HSE06-D3(BJ)": -0.17, "rev-vdW-DF2": -0.2, "RPBE": 0.26, "ωB97M-V on a cluster": -0.2}, "agreement": "The slab's 3 methods with dispersion agree on the sign, and span 0.14 eV, or 45% of r²SCAN+rVV10's value. RPBE, without dispersion, has the opposite sign to r²SCAN+rVV10.", "zero_point_term_to_add_eV": {"r²SCAN+rVV10": 0.02}}, {"quantity": "reaction energy", "definition": "The energy of the products apart less that of the reactants apart. It's negative where the step releases energy. The surface after was relaxed from this path's end, and may not be in its lowest form.", "eV": {"r²SCAN+rVV10": 0.13, "CCSD(T) on a cluster": 0.14, "HSE06-D3(BJ)": 0.19, "rev-vdW-DF2": 0.07, "RPBE": -0.06, "ωB97M-V on a cluster": 0.16}, "agreement": "The slab's 3 methods with dispersion agree on the sign, and span 0.12 eV, or 92% of r²SCAN+rVV10's value. RPBE, without dispersion, has the opposite sign to r²SCAN+rVV10.", "zero_point_term_to_add_eV": {"r²SCAN+rVV10": -0.02}}, {"quantity": "reaction energy to the lowest product found", "definition": "The same equation's energy, to the lowest product of a separate search over sites and conformers, which a learned potential proposed and DFT relaxed. No path to that product was calculated. This case's series take this value. Its route or site: directly. In it O78 is bonded to C105 and Si71; C105 is bonded to F107, O78, F109 and F108.", "eV": {"r²SCAN+rVV10": -0.04, "HSE06-D3(BJ)": 0.04, "rev-vdW-DF2": -0.08, "RPBE": -0.14}, "agreement": "The slab's 3 methods with dispersion disagree on the sign, and span 0.12 eV. RPBE, without dispersion, has the same sign as r²SCAN+rVV10."}, {"quantity": "reaction energy before anything leaves", "definition": "The energy of the path's end less that of the reactants apart.", "eV": {"r²SCAN+rVV10": -0.22, "CCSD(T) on a cluster": -0.11, "HSE06-D3(BJ)": -0.04, "rev-vdW-DF2": -0.13, "RPBE": 0.26, "ωB97M-V on a cluster": -0.11}, "agreement": "The slab's 3 methods with dispersion agree on the sign, and span 0.18 eV, or 82% of r²SCAN+rVV10's value. RPBE, without dispersion, has the opposite sign to r²SCAN+rVV10.", "zero_point_term_to_add_eV": {"r²SCAN+rVV10": 0.02}}, {"quantity": "desorption energy of what leaves", "definition": "The energy of the products apart less that of the path's end. It includes the surface's relaxation afterwards, and no barrier to it was searched for. In r²SCAN+rVV10 its surface after the step lies 0.17 eV above the lowest product found, so a better way to the gas may need up to that much less.", "eV": {"r²SCAN+rVV10": 0.35, "CCSD(T) on a cluster": 0.25, "HSE06-D3(BJ)": 0.24, "rev-vdW-DF2": 0.2, "RPBE": -0.32, "ωB97M-V on a cluster": 0.27}, "agreement": "The slab's 3 methods with dispersion agree on the sign, and span 0.15 eV, or 43% of r²SCAN+rVV10's value. RPBE, without dispersion, has the opposite sign to r²SCAN+rVV10.", "zero_point_term_to_add_eV": {"r²SCAN+rVV10": -0.04}}], "rate_constants": {"about": "log₁₀ of rates in s⁻¹ over one saddle at one site, by harmonic transition-state theory. Each takes its method's energies, and r²SCAN+rVV10's quantum vibrations of the atoms that the zero-point terms cover, with those under 50 cm⁻¹ raised to that. The spread is that of the methods with dispersion. It isn't the whole error, since tunnelling, other paths, anharmonic motion and the other atoms' entropy are left out. None is given where a barrier is too low for the theory, or from a molecule that the method binds by under 3kT. They haven't been checked against measurements, and aren't rates of growth or etching.", "tables": [{"of": "From the gas over the saddle. It's for a free site and an ideal gas at 1 Torr, and holds while adsorbed molecules mostly desorb again. None is given where they would mostly fill the site.", "rates": [{"celsius": 25, "log10_per_second": {"r²SCAN+rVV10": -41.0, "CCSD(T) on a cluster": -47.8, "HSE06-D3(BJ)": -46.9, "rev-vdW-DF2": -40.9, "RPBE": -52.5, "ωB97M-V on a cluster": -44.6}, "spread_in_decades": 6.9}, {"celsius": 250, "log10_per_second": {"r²SCAN+rVV10": -22.7, "CCSD(T) on a cluster": -26.5, "HSE06-D3(BJ)": -26.0, "rev-vdW-DF2": -22.6, "RPBE": -29.2, "ωB97M-V on a cluster": -24.7}, "spread_in_decades": 3.9}, {"celsius": 600, "log10_per_second": {"r²SCAN+rVV10": -12.7, "CCSD(T) on a cluster": -15.0, "HSE06-D3(BJ)": -14.7, "rev-vdW-DF2": -12.7, "RPBE": -16.6, "ωB97M-V on a cluster": -13.9}, "spread_in_decades": 2.3}]}, {"of": "From the adsorbed complex over the saddle. The molecule can desorb instead, so this doesn't rank gases by how readily they react.", "rates": [{"celsius": 25, "log10_per_second": {"r²SCAN+rVV10": -35.2, "CCSD(T) on a cluster": -39.8, "HSE06-D3(BJ)": -38.8, "rev-vdW-DF2": -33.3, "RPBE": null, "ωB97M-V on a cluster": -36.9}, "spread_in_decades": 6.5}, {"celsius": 250, "log10_per_second": {"r²SCAN+rVV10": -15.1, "CCSD(T) on a cluster": -17.7, "HSE06-D3(BJ)": -17.1, "rev-vdW-DF2": -14.0, "RPBE": null, "ωB97M-V on a cluster": -16.0}, "spread_in_decades": 3.7}, {"celsius": 600, "log10_per_second": {"r²SCAN+rVV10": -4.3, "CCSD(T) on a cluster": null, "HSE06-D3(BJ)": null, "rev-vdW-DF2": null, "RPBE": null, "ωB97M-V on a cluster": null}}]}, {"of": "Backwards from the path's end over the saddle. The molecule can desorb instead, so this doesn't rank gases by how readily they react.", "rates": [{"celsius": 25, "log10_per_second": {"r²SCAN+rVV10": -33.5, "CCSD(T) on a cluster": -38.5, "HSE06-D3(BJ)": -36.5, "rev-vdW-DF2": -32.0, "RPBE": null, "ωB97M-V on a cluster": -35.2}, "spread_in_decades": 6.5}, {"celsius": 250, "log10_per_second": {"r²SCAN+rVV10": -14.0, "CCSD(T) on a cluster": -16.9, "HSE06-D3(BJ)": -15.7, "rev-vdW-DF2": -13.1, "RPBE": null, "ωB97M-V on a cluster": -15.0}, "spread_in_decades": 3.8}, {"celsius": 600, "log10_per_second": {"r²SCAN+rVV10": -3.6, "CCSD(T) on a cluster": null, "HSE06-D3(BJ)": null, "rev-vdW-DF2": null, "RPBE": null, "ωB97M-V on a cluster": -4.2}}]}]}, "states": {"about": "All of these are r²SCAN+rVV10's, unless a key names another method. An atom's number is its place in the cell, and a bonded neighbour is any atom within about 1.3 times the sum of the covalent radii, which at a saddle can be a mere contact. Energies count from the surface before the step, with any arriving gas far away. An imaginary wavenumber is from DFT's curvature along a direction that the optimiser's model gave, so its size is roughly a lower limit. Stiff vibrations are the harmonic ones above 1300 cm⁻¹, of the atoms around the reacting bonds alone. A slab's gap and edges are those of the whole thin slab at its k-points, surface states and underside included, so they aren't the material's own. Where a molecule has no bound empty level, its LUMO is a state of its box. The dipole is the whole cell's, and is positive where its positive end is on top. Bader's charges are from VASP's smooth valence density, in basins that critic2 found, and in tests lay up to 0.23 e from those of our DFT code (about 6% of Si's, and 10% of H's). ", "in_order": [{"state": "the surface before the step", "is": "a minimum", "lengths_Å": {"Si74–O78": 1.6}, "bonded_neighbours_Å": {"Si74": "F100 1.56, F103 1.57, F101 1.57, O78 1.60", "O78": "Si74 1.60, Si71 1.63"}, "bader_charges_e": {"Si74": 3.28, "O78": -1.62}, "gap_eV": {"r²SCAN+rVV10": 6.43, "HSE06-D3(BJ)": 7.52}, "band_edges_from_the_vacuum_eV": {"r²SCAN+rVV10": {"highest_filled": -8.19, "lowest_empty": -1.76}, "HSE06-D3(BJ)": {"highest_filled": -9.15, "lowest_empty": -1.62}}, "dipole_e_Å": -0.34, "angles_deg": {"Si74–O78–Si71": 142}}, {"state": "the arriving gas", "is": "a molecule of CF₄", "lengths_Å": {"F106–C105": 1.32}, "bonded_neighbours_Å": {"C105": "F108 1.32, F109 1.32, F106 1.32, F107 1.32", "F106": "C105 1.32"}, "bader_charges_e": {"C105": 2.64, "F106": -0.66}, "homo_lumo_gap_eV": {"r²SCAN+rVV10": 10.78, "HSE06-D3(BJ)": 11.86}}, {"state": "the adsorbed complex", "is": "a minimum off the path, the lowest that was found with the gas whole, which may lie at another site", "energy_eV": -0.31, "lengths_Å": {"F106–C105": 1.32, "F109–H93": 2.39, "F106–H91": 2.46}, "bonded_neighbours_Å": {"H91": "O90 0.97", "H93": "O92 0.96", "C105": "F108 1.32, F106 1.32, F107 1.32, F109 1.34", "F106": "C105 1.32", "F109": "C105 1.34"}, "bader_charges_e": {"H91": 0.69, "H93": 0.66, "C105": 2.63, "F106": -0.66, "F109": -0.67, "sum over the atoms from the gas": -0.02}, "gap_eV": {"r²SCAN+rVV10": 6.45, "HSE06-D3(BJ)": 7.56}, "dipole_e_Å": -0.31}, {"state": "the path's start", "is": "a minimum", "energy_eV": -0.1, "lengths_Å": {"Si74–F106": 3.13, "O78–C105": 3.74, "F106–C105": 1.33, "Si74–O78": 1.59}}, {"state": "the saddle", "is": "a saddle", "energy_eV": 2.47, "lengths_Å": {"Si74–F106": 1.68, "O78–C105": 2.59, "F106–C105": 2.37, "Si74–O78": 1.68}, "angles_deg": {"C105–F106–Si74": 109, "O78–Si74–F106": 87, "F106–C105–O78": 56, "Si74–O78–C105": 100}, "stiff_vibrations_per_cm": [1587, 1611], "bonded_neighbours_Å": {"Si74": "F101 1.60, F100 1.62, F106 1.68, F103 1.70, O78 1.68", "O78": "Si71 1.63, Si74 1.68", "C105": "F109 1.24, F107 1.25, F108 1.25", "F106": "Si74 1.68"}, "bader_charges_e": {"Si74": 3.3, "O78": -1.59, "C105": 2.66, "F106": -0.82}, "gap_eV": {"r²SCAN+rVV10": 2.26, "HSE06-D3(BJ)": 3.58}, "dipole_e_Å": -0.22}, {"state": "the path's end", "is": "a minimum", "energy_eV": -0.22, "lengths_Å": {"Si74–F106": 1.56, "O78–C105": 1.33, "F106–C105": 3.32, "Si74–O78": 3.78}, "bonded_neighbours_Å": {"Si74": "F101 1.56, F106 1.56, F100 1.56, F103 1.58", "O78": "C105 1.33, Si71 1.66", "C105": "F109 1.33, F107 1.35, F108 1.36, O78 1.33", "F106": "Si74 1.56"}, "bader_charges_e": {"Si74": 3.29, "O78": -1.4, "C105": 2.54, "F106": -0.82}, "gap_eV": {"r²SCAN+rVV10": 6.39, "HSE06-D3(BJ)": 7.51}, "dipole_e_Å": -0.45}, {"state": "the surface after the step", "is": "a minimum", "lengths_Å": {"O78–C105": 1.34}, "bonded_neighbours_Å": {"O78": "C105 1.34, Si71 1.66", "C105": "F109 1.33, F107 1.35, F108 1.35, O78 1.34"}, "bader_charges_e": {"O78": -1.4, "C105": 2.54}, "gap_eV": {"r²SCAN+rVV10": 6.45, "HSE06-D3(BJ)": 7.54}, "band_edges_from_the_vacuum_eV": {"r²SCAN+rVV10": {"highest_filled": -8.34, "lowest_empty": -1.89}, "HSE06-D3(BJ)": {"highest_filled": -9.29, "lowest_empty": -1.75}}, "dipole_e_Å": -0.46}, {"state": "the leaving gas", "is": "a molecule of SiF₄", "lengths_Å": {"Si74–F106": 1.56}, "bonded_neighbours_Å": {"Si74": "F103 1.56, F101 1.56, F100 1.56, F106 1.56", "F106": "Si74 1.56"}, "bader_charges_e": {"Si74": 3.3, "F106": -0.82}, "homo_lumo_gap_eV": {"r²SCAN+rVV10": 10.5, "HSE06-D3(BJ)": 11.51}}]}, "structures": {"about": "Positions in Å of the reacting groups and the atoms that hold them, with the vacuum along +z. The minima and saddles are r²SCAN+rVV10's. The slab is periodic in its plane, so two bonded atoms may be printed a cell apart.", "the path's start": "Si71 10.87 0.41 14.53; Si74 9.54 1.52 16.90; O78 9.75 0.47 15.72; F100 8.12 2.18 16.94; F101 9.82 0.88 18.30; F103 10.56 2.73 16.72; C105 8.00 -1.89 18.03; F106 7.49 -0.72 17.65; F107 9.08 -2.16 17.31; F108 8.33 -1.83 19.31; F109 7.09 -2.84 17.85", "the saddle": "Si71 10.94 0.45 14.56; Si74 9.72 1.64 17.01; O78 9.95 0.44 15.86; F100 8.56 2.76 17.02; F101 10.75 1.63 18.23; F103 10.70 2.71 16.13; C105 9.30 -1.65 17.26; F106 8.68 0.57 17.80; F107 9.72 -2.16 16.20; F108 10.13 -1.41 18.16; F109 8.10 -1.76 17.53", "the path's end": "Si71 10.80 0.33 14.53; Si74 9.67 3.41 17.81; O78 9.55 0.32 15.62; F100 9.48 4.96 17.84; F101 10.31 2.93 19.14; F103 10.63 3.03 16.61; C105 9.54 -0.25 16.83; F106 8.28 2.73 17.58; F107 10.01 -1.51 16.80; F108 10.32 0.44 17.70; F109 8.31 -0.27 17.33"}, "run_times": ["search for the lowest product with the learned potential PET-MAD and D3(BJ), 3 runs (102 to 109 atoms): 528 to 700 s each on 16 vCPUs (AMD EPYC).", "relaxations with the learned potential PET-MAD and D3(BJ) (104 atoms): 685 s on 8 vCPUs (Intel Xeon).", "search for the step's paths with the learned potential PET-MAD and D3(BJ) (109 atoms): 4,942 s on 16 vCPUs (AMD EPYC).", "starts for a second search with the learned potential PET-MAD and D3(BJ) (109 atoms): 303 s on 8 vCPUs (Intel Xeon).", "searches for saddles and their ends with a learned potential, and not DFT (109 atoms): 376 s on one shared H100.", "single points on a second search's paths with the learned potential PET-MAD and D3(BJ) (109 atoms): 197 s on 4 vCPUs (AMD EPYC).", "first guesses at the step's saddles with the learned potential PET-MAD and D3(BJ) (109 atoms): 556 s on 16 vCPUs (AMD EPYC).", "relaxations with a learned potential, and not DFT (104 atoms): 25 s on one shared H100.", "checks of the proposed structures with the learned potential PET-MAD and D3(BJ) (109 atoms): 53 s on 8 vCPUs (AMD EPYC).", "single points of a molecule or a capped cluster in HSE06-D3(BJ), ωB97M-V, r²SCAN+rVV10, in a triple-zeta basis, in PySCF, 4 runs (5 to 9 atoms): 41 to 74 s each on 8 vCPUs (AMD EPYC, Intel Xeon).", "CCSD(T) of a molecule or a capped cluster in a triple-zeta basis, with MP2 in a quadruple-zeta one, in PySCF, 4 runs (5 to 9 atoms): 35 to 114 s each on 8 vCPUs (AMD EPYC, Intel Xeon).", "single points of a molecule or a capped cluster in HSE06-D3(BJ), ωB97M-V, r²SCAN+rVV10, in a triple-zeta basis, in PySCF, 3 runs (14 atoms): 106 to 129 s each on 16 vCPUs (AMD EPYC, Intel Xeon).", "CCSD(T) of a molecule or a capped cluster in a triple-zeta basis, with MP2 in a quadruple-zeta one, in PySCF, 3 runs (14 atoms): 1,245 to 2,087 s each on 16 vCPUs (AMD EPYC, Intel Xeon)."]}